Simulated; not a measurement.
{"formula": "Pd2VSe3", "space_group": "P2_1/m", "property": "one free layer's structure and bands, and the energy to peel it off the crystal", "method": {"name": "r²SCAN+rVV10", "program": "dft", "known_error": "Layers with moments or a Hubbard U are all but untested against measurement, and in our tests of r²SCAN+rVV10 on others its exfoliation energies lay within the wide scatter of measurements for three crystals and 35% under the one measurement for a fourth, and of gapless layers only graphene has been compared, whose work function it put 0.3 eV too low."}, "notes": ["The layer's values leave out spin–orbit coupling.", "The free layer keeps the order of spins that it has within the crystal, though the crystal as a whole is antiferromagnetic, and no other was tried.", "r²SCAN can give a metal moments that the real one lacks, so the layer's may be false, and so may the bands that it has with them.", "The shortest contact between the crystal's layers is Se–Se.", "The layer was relaxed with about 14 Å of vacuum between its images, keeping its symmetry, and wasn't tested for distortions or unstable vibrations. Its cell is converged to about 0.3% by its stress, with any steps made between relaxations in fixed cells.", "The space group and the ground state are the bulk crystal's, as are the sizes of the errors in the later notes, though their warnings about the method hold for the layer too.", "The remaining notes are on the crystal's structure and ground state.", "Without a U, r²SCAN+rVV10 can turn an insulating sulfide or selenide with moments into a metal, as r²SCAN did GaV₄S₈ in our tests, though most such metals had no gap in HSE06 either."], "caution": "The crystal's structure or ground state is in some doubt; see the notes after the results.", "values": {"exfoliation_energy_meV_per_Å2": 26.5, "exfoliation_energy_meV_per_atom": 86, "layer_band_gap_eV": 0.0, "layer_states_at_fermi_level_per_eV_per_atom": 0.5, "layer_work_function_eV": 5.27, "layer_magnetic_order": "ferromagnetic", "layer_net_moment_μB_per_formula_unit": 0.45, "layer_thickness_between_outermost_nuclei_Å": 3.72, "layer_strain_when_freed_percent": {"least": -1.3, "greatest": 0.3}, "layer_spacing_in_the_crystal_Å": 6.01, "shortest_contact_between_layers_Å": 3.35}, "structure": {"free_layer": {"layer_group_in_its_standard_setting": "p2_1/m11", "cell": {"a": 3.446, "b": 11.247, "gamma": 90.0}, "columns": ["element", "x", "y", "height_Å", "moment_within_its_sphere_μB"], "atoms": [["Pd", 0.75, 0.9767, -1.006, -0.09], ["Pd", 0.25, 0.4079, -0.054, -0.05], ["Pd", 0.75, 0.5921, 0.054, -0.05], ["Pd", 0.25, 0.0233, 1.006, -0.09], ["V", 0.75, 0.2058, -0.219, 0.67], ["V", 0.25, 0.7942, 0.219, 0.67], ["Se", 0.25, 0.1165, -1.861, -0.05], ["Se", 0.75, 0.3774, -1.689, -0.02], ["Se", 0.75, 0.7617, -1.588, -0.07], ["Se", 0.25, 0.2383, 1.588, -0.07], ["Se", 0.25, 0.6227, 1.689, -0.02], ["Se", 0.75, 0.8835, 1.861, -0.05]], "relaxed_in": "r²SCAN+rVV10"}, "bulk_crystal": {"cell": {"a": 7.052, "b": 3.491, "c": 9.632, "beta": 97.1}, "sites": [["Pd", "2e", 0.0932, 0.25, 0.4233], ["Pd", "2e", 0.6273, 0.25, 0.0787], ["V", "2e", 0.2099, 0.25, 0.7094], ["Se", "2e", 0.5421, 0.25, 0.8047], ["Se", "2e", 0.6899, 0.25, 0.462], ["Se", "2e", 0.9736, 0.25, 0.1692]], "relaxed_in": "r²SCAN+rVV10", "starting_structure": "a calculated one from the Alexandria database"}}, "ground_state": {"method": "r²SCAN+rVV10", "program": "dft", "energy_above_hull_meV_per_atom": 180, "magnetic_order": "antiferromagnetic", "kind_of_order_is_decided_in_this_method": false}, "notes_on_the_results": {"notes": ["The remaining notes are on the crystal's structure and ground state.", "The magnetic order is undecided, since the lowest states are too close to rank with confidence. DFT often gives a metal weak moments that the real one lacks, so this one's may not be real."]}, "run_times": {"this_property": ["r²SCAN+rVV10 single point, 10 runs (spin-polarised): from 35 s (12 atoms, 80 k-points, cell with vacuum) to 10 min (24 atoms, 480 k-points) on 16 vCPUs (Intel Xeon), summing to 62 min.", "r²SCAN+rVV10 relaxation in a fixed cell, 5 runs (12 atoms, 80 k-points, spin-polarised, cell with vacuum): from 50 s (6 steps) to 85 s (9 steps) on 16 vCPUs (Intel Xeon), summing to 5.1 min.", "r²SCAN+rVV10 single point with band energies (12 atoms, 80 k-points, bands at 109 k-points, spin-polarised, cell with vacuum): 55 s on 16 vCPUs (Intel Xeon).", "Together these used 18 vCPU-hours."]}}